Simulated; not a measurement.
{"formula": "CsUO3F", "space_group": "P2_1/m", "property": "spin–orbit splittings at the band edges", "method": {"name": "r²SCAN with spin–orbit coupling", "program": "dft", "known_error": "In our tests on 11 semiconductors with no atom heavier than tellurium, r²SCAN's split-off energies were typically 5% under the measured ones (in Carrier and Wei, arXiv:cond-mat/0403409), while its gaps are usually too narrow, and its spin splittings have had only one test against measurement (Sakano et al., arXiv:1205.3005)."}, "notes": ["The bands, and so the gap, were made self-consistent with spin–orbit coupling, with no atom moved.", "The crystal has an inversion, which with time reversal keeps every level twofold, so no band's spins are split.", "Coordinates of k are in the reciprocal axes of the conventional cell.", "The remaining notes are on the crystal's structure and ground state.", "Where empty 5f levels set the gap, that in r²SCAN can be far narrower than a hybrid functional's, and we haven't tested it against measurement.", "With spin–orbit coupling a gap in r²SCAN is usually too narrow, so it needn't be nearer the real one than the gap without."], "structure": {"cell": {"a": 7.639, "b": 3.921, "c": 8.208, "beta": 111.18}, "sites": [["Cs", "2e", 0.194, 0.25, 0.2834], ["U", "2e", 0.338, 0.25, 0.8064], ["O", "2e", 0.1456, 0.25, 0.8909], ["O", "2e", 0.4911, 0.25, 0.6788], ["O", "2e", 0.5309, 0.25, 0.0945], ["F", "2e", 0.829, 0.25, 0.3706]], "relaxed_in": "r²SCAN", "starting_structure": "a calculated one, made by putting other elements into a structure from the Materials Project or the Crystallography Open Database and relaxing it with the learned potential PET-OMat"}, "values": {"r²SCAN_gap_without_the_coupling_eV": 2.34, "r²SCAN_gap_with_the_coupling_eV": 1.91, "valence_top_at": "Γ", "conduction_bottom_at": "near k = (0, 0.2, 0.4)", "valence_spin_splitting_meV": 0, "valence_spin_splitting_coefficient_α_eV_Å": 0, "conduction_spin_splitting_meV": 0, "conduction_spin_splitting_coefficient_α_eV_Å": 0}, "ground_state": {"method": "r²SCAN", "program": "dft", "energy_above_hull_meV_per_atom": 26, "magnetic_order": "none"}, "notes_on_the_results": {"notes": ["Without the coupling, neither edge is a threefold level that lies clear of the other bands, so no split-off energy is given."]}, "run_times": {"this_property": ["r²SCAN+SOC single point with band energies (12 atoms, 48 k-points, with a search for the band edges over many further k-points): 24 s on 16 vCPUs (Intel Xeon)."]}}